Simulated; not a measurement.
{"formula": "YMg15", "space_group": "P-6m2", "property": "optical response and colour of a metal", "method": {"name": "r²SCAN", "program": "dft", "known_error": "In our tests on 21 metals, its reflectance near 633 nm missed the measured one by 4 percentage points in the median, but by 19 to 28 in copper, TiN and AuAl₂, and in an earlier test by 38 in VN."}, "notes": ["The spectrum is that of independent particles, without local fields or spin–orbit coupling. The free electrons' damping isn't calculated, but taken as 0.1 eV. The transitions between bands are smeared by 0.1 eV, and their lifetimes, which would smooth peaks and dips, are left out.", "A reflectance is a flat surface's at normal incidence, and the colour is that of its mirror reflection in daylight. They and ε are means over polarisations. The film is free-standing and has that mean ε, and the sunlight is AM1.5G. The sphere is far smaller than the wavelength, and a value for a range is a mean over photon energy.", "The lowest plasmon is taken as the first energy at which ε₁ rises through zero with an ε₂ under 2, or under 5 if that zero is sharp. The strongest peak of energy loss can lie far higher. Over 8 eV ε₁ often grazes zero, so the plasmon can be many eV wide, and another zero could have counted. Its energy hasn't been tested against measurement."], "values": {"unscreened_plasma_energy_of_free_electrons_eV": 4.27, "least_unscreened_plasma_energy_over_polarisations_eV": 2.98, "polarisation_of_plasmon_and_onset": "across c", "lowest_plasmon_eV": 10.94, "interband_onset_eV": null, "reflectance_percent": {"450 nm": 82, "550 nm": 83, "633 nm": 84, "650 nm": 85}, "permittivity_at_633_nm": {"ε1": -25, "ε2": 13}, "interband_ε2": {"0.5 eV": 190, "0.75 eV": 125, "1 eV": 68, "1.25 eV": 41, "1.5 eV": 24, "2 eV": 12, "3 eV": 4.6, "5 eV": 1.0}, "plasmonic_quality_−ε1/ε2_at_633_nm": 2.0, "colour_CIELAB": {"L*": 93, "a*": 0, "b*": 1, "C*": 1}, "sunlight_absorbed_by_an_opaque_piece_percent": 16, "daylight_through_a_10_nm_film_percent": 25, "width_of_hyperbolic_range_eV": 0.0, "absorption_of_a_small_sphere_in_water_um2_per_um3": {"400 to 700 nm": 9.3, "700 to 1350 nm": 1.7}, "mean_interband_ε2_from_800_to_2500_nm": 82}, "structure": {"cell": {"a": 6.492, "c": 10.284}, "sites": [["Y", "1a", 0, 0, 0], ["Mg", "1b", 0, 0, 0.5], ["Mg", "2h", "1/3", "2/3", 0.2418], ["Mg", "3j", 0.506, 0.494, 0], ["Mg", "3k", 0.4981, 0.5019, 0.5], ["Mg", "6n", 0.833, 0.167, 0.2551]], "relaxed_in": "r²SCAN", "starting_structure": "a calculated one from the Materials Project"}, "ground_state": {"method": "r²SCAN", "program": "dft", "energy_above_hull_meV_per_atom": 25, "magnetic_order": "none"}, "notes_on_the_results": {"notes": ["The free electrons' plasma energy is 4.27 eV (4.8 across c and 3.0 along c). The plasmon is given for light polarised across c, where the crystal conducts best. With the transitions between bands, the lowest plasmon lies at 10.94 eV, where that polarisation's ε₁ rises through zero and ε₂, with the free electrons' part, is 0.09.", "For light polarised across c, the ε₂ of the transitions between bands is already over 1 at 0.3 eV, the lowest energy that is looked at, so no onset is given. A clear window, in which it stays under 1 just above the plasmon, is looked for only where the plasmon lies under 5 eV.", "At 633 nm, depending on the polarisation, it reflects 83% across c and 86% along c, a contrast of 3 points.", "The absorption of a small sphere of it in water has no strong, clear peak between 0.5 and 5 eV, but rises to 432 μm² per μm³ by 5 eV. The sphere's plasmon needs ε₁ near −3.5 and a small ε₂.", "From 0.3 eV, the lowest energy that is looked at, to 0.62 eV, ε₁ is negative for one polarisation and positive for another. But to count as hyperbolic it has to be larger in size than ε₂ in both, and no such range is 0.05 eV wide. Within that stretch it comes nearest at 0.48 eV, where ε is −105 + 225i across c and 36 + 178i along c."]}, "run_times": {"this_property": ["r²SCAN single point with independent-particle optics (16 atoms, 245 k-points, 196 bands, k·p interpolation between the k-points): 2.1 min on 4 vCPUs (AMD EPYC)."]}}